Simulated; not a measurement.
{"material": "amorphous SiO₂/largely crystalline HfO₂ with an oxide layer of 50% Gd and 50% Y", "family": "dipole layers between amorphous silica and largely crystalline hafnia", "design": {"dopant": "Y", "codopant": "Gd", "share": 50}, "added_cations_1e14_per_cm2": {"Gd": 3.63, "Y": 3.63}, "method": "Learned potentials made this structure. NEP89 quenched the two films, and PET-MAD relaxed them, and then, with every mass set to 25 u, melted the middle of the stack at 5000 K, held it at 3200 K for 4.5 ps, cooled it to 1400 K in 9 ps and then to 100 K, and relaxed it. r²SCAN in VASP at 420 eV (PAW, Γ point, dipole correction) then relaxed it for up to 12 steps, towards 0.12 eV/Å. Atoms tagged 0 stayed where the potentials put them, and those tagged 2 moved as one body. A threshold shift is the vacuum step of a blank, which is the same stack with a layer of HfO₂, less this stack's. The learned potential is poor for open 4f shells, so it melted Y in place of Gd, and only the DFT relaxation tells the two apart. There Gd is trivalent, with its 4f electrons held in the core, so their levels are left out of the gap. Our DFT code has no PAW file of Eu, Gd or Yb with 4f in the core, so VASP calculated these cells. The undoped ones are our DFT code's.", "check_against_measurements": "This method missed its check: for six elements, differences between mean shifts were 0.32 V off, where 0.25 was allowed and predicting no change gives 0.44. That supports a large change's direction, and not its size. The other quantities are unchecked. Measured with Gd alone, in other stacks: about −0.35 V from a cap of unknown dose, though +0.11 V without the gate's silicon overlayer (Caraveo-Frescas et al., Applied Physics Letters, 2012). Measured with Y alone, in other stacks: −0.14 V for 0.1 nm of its oxide, and −0.22 V for 0.7 nm (Zheng et al., IEEE Transactions on Electron Devices, 2022).", "limits": "There is no silicon channel, gate metal or fixed charge, and the layer was put at the interface by hand. The potentials have no explicit long-range electrostatics. PET-MAD's energies favour large dipoles more than r²SCAN's do, so it probably exaggerates differences between layers. The slab's free faces can set its gap. The melt's height is fixed by an assumed volume for each oxide, which the added thickness mostly repeats.", "note": "This is one small glass. Its step scatters from glass to glass by 0.6 to 1.2 V, depending on the layer, so only the mean of many is a prediction. A state's shares are of its weight inside VASP's PAW spheres, and another division would give other shares.", "zero_of_the_shifts": "The blank only adds HfO₂ to HfO₂, which should shift nothing, yet its vacuum step lies 0.26 ± 0.05 V from that of the stack with no layer, for an unknown cause. So the zero of these shifts is unsure by about that much, and those from the blank were mostly more negative than the measured ones.", "threshold_shift_of_all_cells_V": {"mean": -0.5, "standard_error": 0.072, "cells": 128, "mean_from_the_stack_with_no_layer": -0.236}, "r2SCAN": {"vacuum_step_hafnia_less_silica_eV": -2.352, "slab_gap_eV": 3.345, "highest_filled_state_shares": {"Si": 0.01, "O": 0.94, "Hf": 0.0, "Gd": 0.0, "Y": 0.05}, "lowest_empty_state_shares": {"Si": 0.0, "O": 0.18, "Hf": 0.76, "Gd": 0.05, "Y": 0.0}, "threshold_shift_V": 1.104, "largest_force_left_eV_per_angstrom": 0.1, "dopants": {"Gd": {"effective_coordination_number": 5.56, "oxygen_bond_angstrom": 2.309, "share_of_its_oxygens_on_Si": 0.27, "share_of_its_oxygens_on_Hf": 0.64}, "Y": {"effective_coordination_number": 5.32, "oxygen_bond_angstrom": 2.256, "share_of_its_oxygens_on_Si": 0.43, "share_of_its_oxygens_on_Hf": 0.52}}, "Si_O_Si_bridges": 42, "oxygens_on_one_Si": 12, "O_O_bonds": 0}, "structure_from_the_learned_potentials": {"cell_angstrom": [10.5, 10.5, 29.0], "elements": "Si O O O O O O Si O Si O O Si O Si Si O O O O O O O Si O Si Si Si O Si O O Si O Si O O O Si Si O O O O O O Si Si O O O O O O Si Si O O O O O Si Si O O O O Si O Si O Si Hf O O Hf O O Hf Hf Hf O O Hf O O Hf O O O O O O Hf Hf O O Hf O O O O O O O O Hf O O Hf O O Hf Hf O O Hf O O O O O O Hf O Hf O O O Hf O O O Hf Hf Hf Hf O O O O O Hf Hf O Gd O Gd O Y O Y O Y Y O Gd Gd O O O O O O", "tags": "11101010101011101001100101010110001111101001011000011100110100110100000121111222111222112121221211121112111222122122121122212111121221212121222211111111111111111111", "positions_angstrom": [[8.334, 3.583, 11.446], [0.222, 0.313, 9.991], [9.238, 4.47, 12.493], [4.388, 4.452, 5.987], [0.45, 8.838, 11.676], [7.135, 4.186, 5.92], [3.089, 2.209, 12.04], [8.097, 5.47, 6.295], [5.001, 0.732, 11.522], [2.338, 1.19, 5.731], [6.494, 1.322, 9.693], [5.652, 2.505, 7.364], [5.772, 7.678, 9.547], [7.169, 6.843, 9.572], [0.144, 5.281, 12.6], [0.326, 8.301, 8.356], [7.561, 9.26, 14.126], [5.387, 7.601, 7.965], [7.51, 8.94, 6.898], [7.603, 10.434, 11.646], [3.47, 7.086, 12.946], [2.685, 3.723, 7.699], [7.8, 0.941, 7.489], [0.105, 1.818, 10.611], [9.202, 10.196, 5.343], [6.334, 0.084, 10.753], [0.176, 9.542, 5.674], [0.714, 7.116, 15.296], [9.549, 5.746, 5.594], [3.487, 1.118, 10.942], [0.138, 6.254, 11.298], [5.148, 8.707, 5.703], [6.307, 1.23, 8.136], [0.181, 9.492, 7.288], [1.244, 9.663, 10.529], [4.822, 5.004, 12.446], [9.686, 8.03, 9.539], [4.744, 6.946, 10.553], [7.317, 5.33, 9.019], [5.132, 10.328, 5.959], [7.36, 2.732, 12.429], [1.743, 5.409, 5.759], [5.978, 4.854, 8.201], [9.199, 2.603, 10.48], [0.517, 6.892, 7.566], [3.481, 1.72, 9.416], [4.792, 6.639, 12.17], [0.481, 6.482, 5.992], [0.49, 7.967, 5.206], [2.345, 2.781, 5.274], [3.814, 0.568, 5.414], [5.934, 9.217, 10.003], [1.616, 8.711, 9.262], [0.226, 1.607, 12.236], [2.765, 4.144, 6.129], [6.256, 7.944, 6.634], [7.512, 4.462, 10.363], [6.109, 7.421, 12.762], [8.501, 5.274, 7.871], [2.613, 10.28, 11.09], [6.557, 0.323, 5.296], [7.849, 10.387, 6.227], [7.554, 7.784, 13.403], [2.261, 6.812, 15.762], [1.267, 0.123, 5.102], [1.106, 2.629, 9.562], [5.297, 0.058, 7.585], [2.272, 2.344, 8.444], [1.971, 1.234, 7.315], [5.749, 4.013, 6.81], [7.004, 6.656, 6.015], [9.897, 7.703, 11.153], [9.996, 2.261, 23.463], [1.545, 3.869, 15.676], [6.862, 4.005, 20.212], [8.124, 6.319, 16.548], [4.415, 8.678, 16.271], [3.598, 4.01, 23.89], [2.156, 7.509, 22.368], [4.746, 5.758, 23.456], [0.315, 4.484, 17.021], [4.776, 0.698, 20.016], [9.946, 1.396, 15.044], [9.994, 5.76, 23.472], [5.996, 5.759, 21.871], [6.038, 0.508, 23.837], [0.102, 10.344, 16.089], [1.965, 0.415, 15.451], [8.846, 7.512, 23.898], [3.625, 5.101, 17.89], [8.85, 0.517, 23.898], [7.151, 1.303, 15.069], [8.847, 4.009, 23.893], [4.745, 9.256, 23.462], [1.362, 9.272, 19.589], [0.746, 9.254, 21.886], [8.899, 4.299, 16.35], [6.247, 1.996, 19.738], [2.484, 3.905, 20.261], [0.789, 4.012, 23.836], [7.405, 7.612, 20.22], [6.309, 2.574, 17.832], [8.475, 5.753, 18.651], [3.274, 9.257, 22.074], [1.033, 5.544, 18.692], [1.158, 10.079, 17.773], [3.244, 10.328, 16.904], [8.525, 2.262, 22.074], [0.79, 0.51, 23.836], [7.411, 7.511, 22.365], [4.75, 0.853, 16.289], [3.598, 7.508, 23.889], [9.997, 9.26, 23.473], [2.895, 5.75, 19.586], [8.524, 9.263, 22.087], [3.27, 5.759, 22.073], [4.279, 6.65, 16.683], [0.752, 2.26, 21.881], [3.294, 9.216, 18.792], [10.258, 6.467, 16.457], [0.744, 5.763, 21.884], [3.276, 2.258, 22.08], [6.039, 4.015, 23.837], [1.683, 2.302, 19.316], [3.598, 0.507, 23.893], [8.207, 9.383, 18.753], [0.136, 2.833, 18.231], [4.66, 6.935, 19.637], [1.776, 0.563, 20.289], [7.412, 0.512, 22.37], [9.967, 8.545, 19.397], [8.523, 5.762, 22.083], [6.038, 7.505, 23.832], [6.566, 5.91, 19.476], [7.409, 4.012, 22.364], [5.002, 9.238, 19.854], [4.745, 2.259, 23.469], [7.576, 0.554, 20.122], [5.999, 2.265, 21.886], [3.782, 2.983, 14.439], [0.788, 7.511, 23.846], [5.999, 9.255, 21.879], [2.16, 4.008, 22.364], [2.161, 0.508, 22.366], [8.644, 7.694, 12.18], [9.997, 6.43, 19.965], [0.451, 6.261, 13.92], [1.616, 2.238, 13.884], [4.644, 5.306, 15.422], [2.928, 5.306, 13.995], [2.939, 1.885, 17.909], [5.112, 2.918, 12.752], [1.351, 4.236, 12.771], [6.392, 9.848, 15.948], [8.227, 2.249, 16.62], [8.891, 0.245, 17.418], [4.299, 3.091, 16.543], [8.45, 0.874, 13.325], [7.828, 6.73, 14.635], [8.075, 8.266, 17.09], [1.899, 7.426, 20.282], [6.204, 6.2, 17.46], [6.192, 9.492, 18.355], [0.239, 8.642, 15.14]]}, "structure_after_r2SCAN": {"cell_angstrom": [10.5, 10.5, 29.0], "elements": "Si O O O O O O Si O Si O O Si O Si Si O O O O O O O Si O Si Si Si O Si O O Si O Si O O O Si Si O O O O O O Si Si O O O O O O Si Si O O O O O Si Si O O O O Si O Si O Si Hf O O Hf O O Hf Hf Hf O O Hf O O Hf O O O O O O Hf Hf O O Hf O O O O O O O O Hf O O Hf O O Hf Hf O O Hf O O O O O O Hf O Hf O O O Hf O O O Hf Hf Hf Hf O O O O O Hf Hf O Gd O Gd O Y O Y O Y Y O Gd Gd O O O O O O", "tags": "11101010101011101001100101010110001111101001011000011100110100110100000121111222111222112121221211121112111222122122121122212111121221212121222211111111111111111111", "positions_angstrom": [[8.397, 3.644, 11.412], [0.277, 0.352, 9.947], [9.341, 4.524, 12.428], [4.388, 4.452, 5.987], [0.436, 8.895, 11.652], [7.135, 4.186, 5.92], [3.181, 2.246, 11.96], [8.097, 5.47, 6.295], [5.046, 0.685, 11.509], [2.338, 1.19, 5.731], [6.486, 1.384, 9.691], [5.652, 2.505, 7.364], [5.8, 7.729, 9.515], [7.167, 6.851, 9.576], [0.242, 5.367, 12.493], [0.326, 8.301, 8.356], [7.644, 9.351, 13.996], [5.387, 7.601, 7.965], [7.51, 8.94, 6.898], [7.698, 10.473, 11.551], [3.498, 7.206, 12.9], [2.685, 3.723, 7.699], [7.8, 0.941, 7.489], [0.141, 1.853, 10.562], [9.202, 10.196, 5.343], [6.391, 0.109, 10.716], [0.176, 9.542, 5.674], [0.867, 7.298, 15.121], [9.549, 5.746, 5.594], [3.543, 1.092, 10.915], [0.181, 6.32, 11.186], [5.148, 8.707, 5.703], [6.307, 1.23, 8.136], [0.181, 9.492, 7.288], [1.271, 9.688, 10.51], [4.863, 5.136, 12.317], [9.658, 8.092, 9.501], [4.706, 7.086, 10.497], [7.314, 5.346, 9.004], [5.132, 10.328, 5.959], [7.424, 2.8, 12.401], [1.743, 5.409, 5.759], [5.978, 4.854, 8.201], [9.222, 2.62, 10.46], [0.517, 6.892, 7.566], [3.483, 1.683, 9.391], [4.802, 6.772, 12.094], [0.481, 6.482, 5.992], [0.49, 7.967, 5.206], [2.345, 2.781, 5.274], [3.814, 0.568, 5.414], [6.033, 9.265, 9.922], [1.622, 8.702, 9.267], [0.296, 1.658, 12.178], [2.765, 4.144, 6.129], [6.256, 7.944, 6.634], [7.532, 4.49, 10.353], [6.128, 7.547, 12.665], [8.501, 5.274, 7.871], [2.633, 10.285, 11.11], [6.557, 0.323, 5.296], [7.849, 10.387, 6.227], [7.579, 7.872, 13.298], [2.405, 6.978, 15.621], [1.267, 0.123, 5.102], [1.124, 2.687, 9.547], [5.297, 0.058, 7.585], [2.272, 2.344, 8.444], [1.971, 1.234, 7.315], [5.749, 4.013, 6.81], [7.004, 6.656, 6.015], [9.908, 7.752, 11.09], [10.221, 2.546, 23.234], [1.709, 4.07, 15.537], [7.057, 4.274, 20.006], [8.291, 6.515, 16.406], [4.568, 8.875, 16.121], [3.823, 4.295, 23.661], [2.38, 7.793, 22.139], [4.971, 6.043, 23.227], [0.494, 4.733, 16.856], [5.01, 0.966, 19.826], [10.165, 1.585, 14.944], [10.219, 6.045, 23.242], [6.221, 6.044, 21.642], [6.263, 0.793, 23.608], [0.31, 10.506, 15.924], [2.155, 0.548, 15.27], [9.071, 7.796, 23.669], [3.877, 5.351, 17.742], [9.074, 0.802, 23.669], [7.387, 1.409, 14.991], [9.072, 4.294, 23.664], [4.97, 9.541, 23.232], [1.582, 9.552, 19.396], [0.97, 9.538, 21.657], [9.088, 4.523, 16.216], [6.473, 2.254, 19.535], [2.7, 4.182, 20.052], [1.014, 4.297, 23.607], [7.631, 7.881, 20.013], [6.554, 2.778, 17.637], [8.64, 5.979, 18.484], [3.498, 9.542, 21.845], [1.263, 5.807, 18.484], [1.379, 10.294, 17.582], [3.437, 10.53, 16.722], [8.75, 2.546, 21.845], [1.014, 0.795, 23.607], [7.636, 7.795, 22.135], [4.928, 1.048, 16.104], [3.823, 7.793, 23.66], [10.222, 9.545, 23.244], [3.102, 6.027, 19.389], [8.749, 9.547, 21.858], [3.495, 6.044, 21.844], [4.453, 6.844, 16.462], [0.977, 2.544, 21.652], [3.508, 9.501, 18.629], [10.409, 6.705, 16.317], [0.969, 6.048, 21.655], [3.502, 2.542, 21.85], [6.264, 4.3, 23.607], [1.894, 2.574, 19.125], [3.823, 0.791, 23.663], [8.419, 9.615, 18.57], [0.335, 3.108, 18.079], [4.868, 7.228, 19.47], [1.994, 0.842, 20.084], [7.637, 0.796, 22.141], [10.192, 8.834, 19.201], [8.748, 6.046, 21.854], [6.263, 7.79, 23.603], [6.754, 6.181, 19.286], [7.634, 4.297, 22.135], [5.206, 9.505, 19.659], [4.97, 2.544, 23.24], [7.803, 0.823, 19.929], [6.224, 2.55, 21.657], [3.94, 3.157, 14.287], [1.013, 7.796, 23.617], [6.224, 9.54, 21.65], [2.385, 4.293, 22.134], [2.386, 0.792, 22.136], [8.657, 7.7, 12.094], [10.2, 6.711, 19.751], [0.553, 6.369, 13.803], [1.743, 2.345, 13.781], [4.831, 5.486, 15.242], [3.026, 5.386, 13.897], [3.12, 2.114, 17.725], [5.184, 3.06, 12.559], [1.468, 4.347, 12.631], [6.553, 10.022, 15.803], [8.496, 2.434, 16.457], [9.169, 0.449, 17.284], [4.548, 3.288, 16.382], [8.613, 0.943, 13.196], [7.866, 6.826, 14.525], [8.279, 8.476, 16.938], [2.118, 7.709, 20.07], [6.376, 6.445, 17.291], [6.406, 9.75, 18.179], [0.406, 8.826, 14.932]]}, "run_times": ["melt and quench of 2 cells with the learned potential PET-MAD, 64 runs (164 atoms): 1,919 to 4,267 s each on 4 vCPUs (AMD EPYC, Intel Xeon).", "r²SCAN relaxation in VASP, 128 runs (164 atoms): 941 to 3,904 s each on 16 vCPUs (AMD EPYC, Intel Xeon).", "HSE06 single point in VASP, 4 runs (164 atoms): 1,253 to 2,311 s each on 16 vCPUs (AMD EPYC, Intel Xeon)."]}